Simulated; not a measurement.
{"material": "amorphous SiO₂/largely crystalline HfO₂ with an oxide layer of 50% Be and 50% Ga", "family": "dipole layers between amorphous silica and largely crystalline hafnia", "design": {"dopant": "Be", "codopant": "Ga", "share": 50}, "added_cations_1e14_per_cm2": {"Be": 3.63, "Ga": 3.63}, "method": "Learned potentials made this structure. NEP89 quenched the two films, and PET-MAD relaxed them, and then, with every mass set to 25 u, melted the middle of the stack at 5000 K, held it at 3200 K for 4.5 ps, cooled it to 1400 K in 9 ps and then to 100 K, and relaxed it. r²SCAN at 500 eV (PAW, Γ point, dipole correction) then relaxed it for up to 12 steps, towards 0.12 eV/Å. Atoms tagged 0 stayed where the potentials put them, and those tagged 2 moved as one body. The undoped stacks' and crystalline oxides' values were calculated beforehand in the DFT code, with the same PAW files. A threshold shift is the vacuum step of a blank, which is the same stack with a layer of HfO₂, less this stack's.", "check_against_measurements": "This method missed its check: for six elements, differences between mean shifts were 0.32 V off, where 0.25 was allowed and predicting no change gives 0.44. That supports a large change's direction, and not its size. The other quantities are unchecked. No measured shift was compared for Be. No measured shift was compared for Ga.", "limits": "There is no silicon channel, gate metal or fixed charge, and the layer was put at the interface by hand. The potentials have no explicit long-range electrostatics. PET-MAD's energies favour large dipoles more than r²SCAN's do, so it probably exaggerates differences between layers. The slab's free faces can set its gap. The melt's height is fixed by an assumed volume for each oxide, which the added thickness mostly repeats.", "note": "This is one small glass. Its step scatters from glass to glass by 0.6 to 1.2 V, depending on the layer, so only the mean of many is a prediction. A state's shares are as the DFT code divides it among the atoms, and another division would give other shares.", "zero_of_the_shifts": "The blank only adds HfO₂ to HfO₂, which should shift nothing, yet its vacuum step lies 0.26 ± 0.05 V from that of the stack with no layer, for an unknown cause. So the zero of these shifts is unsure by about that much, and those from the blank were mostly more negative than the measured ones.", "threshold_shift_of_all_cells_V": {"mean": 0.03, "standard_error": 0.076, "cells": 126, "mean_from_the_stack_with_no_layer": 0.293}, "r2SCAN": {"vacuum_step_hafnia_less_silica_eV": -1.052, "slab_gap_eV": 3.736, "highest_filled_state_shares": {"O": 0.93, "Si": 0.0, "Hf": 0.05, "Be": 0.02, "Ga": 0.0}, "lowest_empty_state_shares": {"O": 0.47, "Si": 0.02, "Hf": 0.41, "Be": 0.01, "Ga": 0.09}, "threshold_shift_V": -0.777, "largest_force_left_eV_per_angstrom": 0.115, "dopants": {"Be": {"effective_coordination_number": 3.22, "oxygen_bond_angstrom": 1.595, "share_of_its_oxygens_on_Si": 0.25, "share_of_its_oxygens_on_Hf": 0.75}, "Ga": {"effective_coordination_number": 4.23, "oxygen_bond_angstrom": 1.895, "share_of_its_oxygens_on_Si": 0.29, "share_of_its_oxygens_on_Hf": 0.76}}, "Si_O_Si_bridges": 43, "oxygens_on_one_Si": 10, "O_O_bonds": 0}, "structure_from_the_learned_potentials": {"cell_angstrom": [10.5, 10.5, 28.0], "elements": "O O Si O O Si O O O O Si Si O Si O O Si Si Si O Si O O O Si Si O O O O Si Si O O O O Si O O O O O Si O Si Si O Si O O O O Si O O O O O O O O Si O Si Si Si O O Si O O O O O Hf O O O O O O Hf Hf Hf Hf O Hf Hf O O O O O O O Hf O Hf O O O O O O Hf O Hf Hf O O Hf O Hf O O O O O Hf Hf Hf O O Hf O O O Hf O O O Hf Hf O O Hf O O O O Hf Hf O O O O O O Be O O O Ga O Be Be Ga Ga Ga Be O O", "tags": "100111001101111001110010100101000110100000010100001100010110011111110101211221212111122111112222212112211222112221221111111122221112212212112222111111111111111111", "positions_angstrom": [[6.098, 6.691, 11.135], [4.109, 6.675, 7.35], [1.584, 4.051, 7.874], [9.069, 0.17, 11.992], [5.977, 9.105, 12.129], [1.207, 5.631, 10.507], [2.352, 7.379, 5.597], [8.678, 5.124, 7.491], [4.052, 1.697, 10.157], [8.929, 3.243, 9.543], [1.629, 8.667, 6.318], [6.864, 7.737, 12.145], [3.664, 7.818, 11.866], [1.262, 8.757, 9.487], [3.739, 10.425, 12.391], [1.655, 8.47, 7.944], [7.398, 9.168, 8.407], [3.106, 6.518, 12.685], [2.94, 1.255, 12.877], [9.061, 2.776, 12.072], [3.836, 0.393, 6.175], [2.869, 3.189, 7.406], [2.171, 7.07, 13.882], [0.127, 3.354, 7.709], [2.014, 6.832, 15.474], [7.943, 5.652, 6.127], [7.91, 9.407, 5.307], [10.34, 9.248, 10.106], [6.96, 10.434, 7.486], [1.299, 7.21, 10.068], [5.672, 6.67, 7.77], [6.789, 10.482, 5.866], [5.194, 10.15, 5.625], [2.209, 10.112, 9.716], [4.156, 5.513, 13.379], [5.534, 3.272, 6.532], [8.957, 9.446, 10.937], [0.074, 8.82, 5.83], [6.182, 8.06, 8.466], [6.534, 6.389, 6.439], [7.602, 4.289, 5.254], [2.514, 9.981, 5.923], [3.943, 3.288, 6.176], [4.612, 9.641, 10.029], [9.007, 8.393, 6.032], [4.457, 9.215, 11.595], [3.984, 0.674, 7.781], [2.973, 6.073, 6.344], [8.116, 2.613, 7.157], [3.692, 1.853, 5.422], [10.231, 5.084, 11.012], [1.709, 4.532, 9.43], [9.042, 3.619, 8.005], [3.614, 4.779, 5.522], [7.008, 1.477, 5.221], [6.362, 1.967, 11.637], [8.846, 6.849, 5.48], [2.208, 5.558, 11.754], [7.605, 4.77, 10.993], [8.65, 8.45, 7.631], [5.913, 5.393, 8.738], [3.684, 0.307, 9.361], [3.954, 2.551, 12.612], [9.017, 3.999, 10.96], [4.932, 2.564, 11.251], [6.172, 5.239, 10.385], [3.378, 5.938, 16.041], [5.072, 4.12, 10.79], [7.038, 2.917, 5.991], [7.814, 9.753, 9.826], [1.665, 5.462, 7.096], [1.515, 1.449, 12.172], [0.457, 5.998, 22.772], [0.157, 3.176, 16.451], [3.095, 4.255, 18.606], [8.097, 7.739, 20.764], [5.377, 0.744, 20.959], [5.216, 4.478, 17.721], [8.142, 2.487, 22.718], [1.871, 0.18, 16.906], [0.452, 2.498, 22.778], [5.142, 2.3, 17.522], [0.353, 9.178, 17.498], [7.459, 3.468, 15.31], [4.955, 6.668, 17.44], [0.45, 9.5, 22.779], [6.85, 4.238, 22.345], [8.102, 7.958, 18.574], [9.46, 9.557, 19.147], [5.236, 2.652, 15.331], [8.391, 8.098, 11.693], [6.535, 6.501, 18.692], [8.097, 4.236, 20.76], [8.142, 9.484, 22.724], [5.376, 4.243, 20.955], [1.599, 7.749, 22.35], [0.127, 0.746, 20.961], [1.584, 1.833, 15.835], [2.847, 7.755, 20.763], [3.977, 2.518, 19.155], [7.125, 1.546, 16.538], [8.097, 0.735, 20.765], [5.376, 7.747, 20.957], [9.44, 2.501, 19.094], [3.887, 4.165, 14.819], [0.125, 7.748, 20.963], [4.261, 2.494, 21.244], [6.848, 7.739, 22.348], [7.023, 9.603, 18.349], [1.91, 3.678, 14.469], [1.597, 0.748, 22.353], [8.146, 5.983, 22.718], [9.513, 2.493, 21.247], [6.688, 2.458, 18.864], [5.7, 2.492, 22.772], [2.893, 9.5, 22.723], [4.661, 0.496, 16.86], [9.038, 4.244, 14.461], [7.104, 4.525, 18.89], [10.013, 4.126, 18.122], [5.697, 0.572, 15.073], [3.98, 8.343, 17.967], [1.279, 4.777, 18.464], [8.104, 0.771, 18.487], [2.848, 4.246, 20.759], [2.898, 5.998, 22.714], [2.895, 2.502, 22.721], [9.515, 5.992, 21.246], [7.528, 1.728, 14.039], [0.682, 5.991, 15.777], [3.704, 6.135, 19.105], [9.511, 9.495, 21.25], [6.846, 0.738, 22.35], [9.456, 0.368, 16.952], [5.704, 5.992, 22.769], [4.265, 5.995, 21.241], [9.016, 5.719, 19.057], [0.127, 4.243, 20.961], [9.355, 7.94, 17.092], [1.454, 8.254, 18.704], [1.602, 4.246, 22.348], [4.26, 9.496, 21.248], [5.7, 9.492, 22.776], [2.848, 0.752, 20.766], [4.783, 9.26, 15.069], [6.787, 7.346, 13.712], [8.055, 4.185, 17.158], [1.938, 8.322, 16.094], [6.286, 8.498, 15.005], [3.098, 3.09, 16.768], [10.337, 1.136, 14.505], [2.944, 1.123, 14.496], [10.292, 1.375, 12.66], [7.277, 9.798, 15.021], [7.646, 1.908, 12.437], [2.791, 7.696, 19.098], [0.253, 4.425, 14.978], [8.671, 0.554, 15.279], [3.441, 9.513, 16.558], [6.455, 6.335, 14.794], [6.139, 4.871, 14.894], [6.232, 7.27, 16.034]]}, "structure_after_r2SCAN": {"cell_angstrom": [10.5, 10.5, 28.0], "elements": "O O Si O O Si O O O O Si Si O Si O O Si Si Si O Si O O O Si Si O O O O Si Si O O O O Si O O O O O Si O Si Si O Si O O O O Si O O O O O O O O Si O Si Si Si O O Si O O O O O Hf O O O O O O Hf Hf Hf Hf O Hf Hf O O O O O O O Hf O Hf O O O O O O Hf O Hf Hf O O Hf O Hf O O O O O Hf Hf Hf O O Hf O O O Hf O O O Hf Hf O O Hf O O O O Hf Hf O O O O O O Be O O O Ga O Be Be Ga Ga Ga Be O O", "tags": "100111001101111001110010100101000110100000010100001100010110011111110101211221212111122111112222212112211222112221221111111122221112212212112222111111111111111111", "positions_angstrom": [[6.087, 6.699, 11.128], [4.109, 6.675, 7.35], [1.584, 4.051, 7.874], [9.094, 0.134, 11.992], [5.97, 9.118, 12.102], [1.196, 5.632, 10.494], [2.352, 7.379, 5.597], [8.678, 5.124, 7.491], [4.023, 1.718, 10.132], [8.911, 3.257, 9.539], [1.629, 8.667, 6.318], [6.854, 7.75, 12.126], [3.656, 7.838, 11.788], [1.261, 8.754, 9.483], [3.723, 10.444, 12.362], [1.655, 8.47, 7.944], [7.398, 9.168, 8.407], [3.099, 6.553, 12.632], [2.913, 1.276, 12.834], [9.04, 2.772, 12.037], [3.836, 0.393, 6.175], [2.869, 3.189, 7.406], [2.165, 7.148, 13.8], [0.127, 3.354, 7.709], [1.982, 6.91, 15.387], [7.943, 5.652, 6.127], [7.91, 9.407, 5.307], [10.339, 9.243, 10.09], [6.96, 10.434, 7.486], [1.28, 7.202, 10.045], [5.672, 6.67, 7.77], [6.789, 10.482, 5.866], [5.194, 10.15, 5.625], [2.211, 10.109, 9.71], [4.148, 5.556, 13.336], [5.534, 3.272, 6.532], [8.962, 9.432, 10.925], [0.074, 8.82, 5.83], [6.182, 8.06, 8.466], [6.534, 6.389, 6.439], [7.602, 4.289, 5.254], [2.514, 9.981, 5.923], [3.943, 3.288, 6.176], [4.625, 9.671, 10.007], [9.007, 8.393, 6.032], [4.453, 9.237, 11.566], [3.984, 0.674, 7.781], [2.973, 6.073, 6.344], [8.116, 2.613, 7.157], [3.692, 1.853, 5.422], [10.219, 5.088, 11.002], [1.702, 4.526, 9.427], [9.042, 3.619, 8.005], [3.614, 4.779, 5.522], [7.008, 1.477, 5.221], [6.339, 1.994, 11.59], [8.846, 6.849, 5.48], [2.203, 5.567, 11.729], [7.585, 4.771, 11.001], [8.65, 8.45, 7.631], [5.913, 5.393, 8.738], [3.675, 0.317, 9.351], [3.937, 2.564, 12.583], [9.001, 4.013, 10.953], [4.905, 2.585, 11.218], [6.157, 5.25, 10.383], [3.332, 6.016, 15.967], [5.043, 4.145, 10.78], [7.038, 2.917, 5.991], [7.82, 9.76, 9.82], [1.665, 5.462, 7.096], [1.501, 1.465, 12.105], [0.393, 6.09, 22.682], [0.113, 3.257, 16.372], [3.042, 4.339, 18.521], [8.033, 7.831, 20.673], [5.312, 0.836, 20.868], [5.148, 4.561, 17.658], [8.077, 2.58, 22.628], [1.835, 0.252, 16.876], [0.387, 2.59, 22.687], [5.085, 2.372, 17.456], [0.314, 9.23, 17.436], [7.435, 3.541, 15.255], [4.902, 6.746, 17.357], [0.386, 9.593, 22.688], [6.785, 4.331, 22.255], [8.042, 8.034, 18.473], [9.423, 9.625, 19.061], [5.213, 2.702, 15.261], [8.382, 8.082, 11.659], [6.472, 6.58, 18.625], [8.033, 4.329, 20.67], [8.077, 9.576, 22.634], [5.312, 4.336, 20.865], [1.535, 7.841, 22.259], [0.062, 0.838, 20.871], [1.527, 1.884, 15.786], [2.783, 7.847, 20.672], [3.915, 2.598, 19.073], [7.102, 1.63, 16.484], [8.033, 0.828, 20.675], [5.312, 7.839, 20.867], [9.402, 2.593, 19.003], [3.849, 4.2, 14.757], [0.06, 7.841, 20.872], [4.197, 2.587, 21.154], [6.783, 7.832, 22.258], [6.987, 9.7, 18.262], [1.881, 3.733, 14.394], [1.533, 0.841, 22.262], [8.082, 6.075, 22.628], [9.448, 2.585, 21.157], [6.633, 2.539, 18.795], [5.636, 2.584, 22.682], [2.828, 9.592, 22.633], [4.626, 0.559, 16.8], [9.007, 4.286, 14.388], [7.035, 4.605, 18.816], [9.954, 4.224, 18.042], [5.691, 0.639, 15.024], [3.925, 8.414, 17.9], [1.234, 4.849, 18.347], [8.062, 0.862, 18.398], [2.784, 4.339, 20.669], [2.834, 6.091, 22.623], [2.831, 2.594, 22.631], [9.45, 6.085, 21.156], [7.496, 1.771, 13.989], [0.642, 6.072, 15.659], [3.649, 6.221, 19.021], [9.446, 9.588, 21.16], [6.782, 0.831, 22.26], [9.431, 0.456, 16.877], [5.64, 6.085, 22.679], [4.2, 6.088, 21.151], [8.964, 5.817, 18.973], [0.062, 4.336, 20.871], [9.297, 8.029, 16.994], [1.38, 8.197, 18.578], [1.538, 4.338, 22.257], [4.196, 9.588, 21.158], [5.635, 9.584, 22.686], [2.783, 0.845, 20.676], [4.78, 9.325, 15.012], [6.79, 7.389, 13.697], [8.007, 4.275, 17.088], [1.908, 8.409, 15.988], [6.283, 8.572, 14.965], [3.059, 3.152, 16.686], [10.323, 1.186, 14.45], [2.879, 1.168, 14.45], [10.282, 1.387, 12.606], [7.269, 9.858, 14.97], [7.608, 1.973, 12.41], [2.742, 7.732, 19.011], [0.229, 4.488, 14.894], [8.657, 0.611, 15.205], [3.408, 9.589, 16.487], [6.467, 6.406, 14.801], [6.114, 4.952, 14.899], [6.241, 7.368, 16.017]]}, "run_times": ["melt and quench of 2 cells with the learned potential PET-MAD, 64 runs (162 atoms): 2,162 to 5,181 s each on 4 vCPUs (AMD EPYC, Intel Xeon).", "r²SCAN relaxation, 127 runs (162 atoms): 99 to 544 s each on 16 vCPUs (AMD EPYC, Intel Xeon).", "HSE06 single point, 4 runs (162 atoms): 390 to 727 s each on 16 vCPUs (AMD EPYC, Intel Xeon)."]}